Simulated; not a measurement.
{"property": "how strain changes a hop's barrier", "host": "zinc-blende ZnSe", "formula": "ZnSe", "defect": "N on a site of Se paired with a vacancy of Se", "symbol": "N_Se–v_Se", "method": "Plane-wave PAW DFT, in a supercell of 256 sites with one k-point away from Γ, Gaussian smearing of 0.01 eV and no symmetry, at 0 K and without vibrations, dispersion or spin–orbit coupling. The starts are the lowest form and the highest saddle of the lowest path for long-range travel that a search with elastic bands had found in r²SCAN, without strain and with an older build. That path keeps the vacancy within 5.6 Å of the guest. r²SCAN relaxed the atoms to 0.005 eV/Å without strain, and to 0.01 at each strain of the series. The saddle, to twice those forces, came from a minimum-mode search that tested its curvature and order once but not its ends, and was mostly followed by relaxations across that mode and our own Newton steps along it. HSE06 and PBEsol each moved the atoms again, without strain. Each method has its own lattice and elastic constants, and its cutoff's middle is 570 eV in r²SCAN, 510 eV in HSE06 and 510 eV in PBEsol. Each relaxed cell was searched for lower electronic states. A strained one starts from the unstrained structure and magnetic order, so another form may come lower under strain. Dipoles come from the stress less the perfect supercell's, averaged over the defect's own symmetry. Charged formation energies have Kumagai and Oba's correction, with r²SCAN's static permittivity and its slope in the strain. Their dipoles take the band edge's own slope, in place of the program's estimated offset. A barrier is a plain difference of energies.", "known_error": "This kind missed its check against measurements. The main methods missed five measured migration volumes, all small, by 93% of their mean size on average. Only one was in a host with a gap, germanium, where r²SCAN has the right sign but over twice the size. No saddle's anisotropy was checked. A migration volume can depend on the supercell's size, mostly in oxides and Ge. In r²SCAN a larger supercell changed 13 of 77 migration volumes by over 10% and 0.5 Å³, with a median of 19% among those. Ten of them were among the 32 in oxides, and two among the five in Ge.", "definitions": "Strain and stress are positive in tension. The conventional cell's a lies along x and its b in the plane of x and y, and tensors are listed as xx, yy, zz, yz, xz and xy. The elastic dipole is minus the formation energy's slope in the strain, with the atoms' chemical potentials fixed. The relaxation volume is that energy's slope in the pressure, where 1 Å³ is 6.24 meV/GPa. It's the crystal's change of volume at a fixed number of sites. An atom's listed neighbours are only its nearest, and may leave out bonds that are over about a tenth longer. So these volumes and the series leave out the new site that a vacancy's atom may take elsewhere, which its formation volume and enthalpy would include. A charged defect's values depend on where its electrons go, and have the Fermi level tied to the valence band's top unless they name the conduction band. Where a strain splits either edge, dipoles and slopes take its mean. The barrier is the saddle's energy over the lowest form's, which needn't lie beside it, and leaves out the defect's formation. The migration dipole is the saddle's less the mean over the lowest form's orientations, and a positive migration volume means that pressure raises the barrier. Under biaxial strain the crystal is a film on the named plane with a free face, and under uniaxial stress a bar along the named direction with free sides, both by linear elasticity. Slopes are for the printed orientation under each equivalent plane or direction. The series takes at each sign the one that lowers the energy most, as if the defect could turn, and does so for the form and the saddle separately, so it gives the easiest copy of this hop, which needn't be enough for long-range travel. The barrier's slopes hold only while a strain splits the lowest form's orientations by less than kT.", "notes": ["This charge needn't be the stable one at a given Fermi level.", "The series changes the barrier by more than the margin at which the search met another saddle on this path. No such rival was strained, so at the larger strains this needn't be the barrier to travel."], "host_crystal": {"space_group": "F-43m", "a_b_c_Å": {"r²SCAN": [5.667, 5.667, 5.667], "HSE06": [5.701, 5.701, 5.701], "PBEsol": [5.634, 5.634, 5.634]}, "volume_per_atom_Å3": {"r²SCAN": 22.74, "HSE06": 23.16, "PBEsol": 22.35}, "bulk_modulus_GPa": {"r²SCAN": 65, "HSE06": 62, "PBEsol": 65}, "elastic_constants_in_r²SCAN_GPa": {"C11": 90, "C12": 53, "C44": 41}, "band_gap_eV": {"r²SCAN": 1.88, "HSE06": 2.34, "PBEsol": 1.24}, "gap_under_pressure_meV_per_GPa": {"r²SCAN": 65.7, "HSE06": 72.2, "PBEsol": 61.0}}, "lowest_form": {"charge": 1, "net_spin_μB": 0, "structure_in_r²SCAN": {"point_group_within_0.04_Å": "m", "in_words": "One N has 4 Zn at 1.91 to 1.99 Å, and lies on a site of Se, which in the perfect crystal has 4 neighbours at a mean 2.45 Å. A site of Se, which in the perfect crystal has 4 neighbours at a mean 2.45 Å, is empty, with 4 Zn at 3.05 to 3.17 Å from its middle. The host's other largest moves are Zn by 0.83 Å, Zn by 0.62 Å, Zn by 0.60 Å and Zn by 0.60 Å.", "nearest_atoms_Å": ["N 1.46 -1.46 0.01", "Zn 0.55 -0.55 1.41", "Zn 0.29 -2.59 -1.09", "Zn 2.59 -0.29 -1.09", "Zn 2.63 -2.63 1.12", "Zn -3.20 -0.32 -1.78", "Zn 0.32 3.20 -1.78", "Zn -3.24 3.24 1.75"]}, "Bader_charges_and_volumes_in_r²SCAN": "N -1.47 e and 16.3 Å³; the perfect host's Se -0.84 e and 30.9 Å³; the perfect host's Zn +0.84 e and 14.6 Å³", "elastic_dipole_eV": {"r²SCAN": [-3.1, -3.1, -4.8, -0.1, 0.1, -1.5], "HSE06": [-3.0, -3.0, -4.7, -0.1, 0.1, -1.6], "PBEsol": [-2.9, -2.9, -4.4, -0.1, 0.1, -1.4]}, "relaxation_volume_Å3": {"r²SCAN": -9.0, "HSE06": -9.2, "PBEsol": -8.4}, "relaxation_volume_with_the_Fermi_level_at_the_conduction_band_Å3": {"r²SCAN": 1.5, "HSE06": 2.3, "PBEsol": 1.3}}, "saddle": {"charge": 1, "net_spin_μB": 0, "structure_in_r²SCAN": {"point_group_within_0.04_Å": "2", "in_words": "One N lies between the sites, with 3 Zn at 1.85 to 1.88 Å. One Zn lies between the sites, with 1 N at 1.88 Å and 2 Se at 2.42 to 2.55 Å. A second has the same distances. A site of Se, which in the perfect crystal has 4 neighbours at a mean 2.45 Å, is empty, with 1 Zn at 2.61 Å and 2 Zn at 2.98 to 3.04 Å from its middle. A site of Zn, which in the perfect crystal has 4 neighbours at a mean 2.45 Å, is empty, with 2 Se at 2.19 to 2.24 Å and 1 Se at 2.62 Å from its middle. A second has the same distances. In all, the count of empty sites is 4, and that of guests and atoms off their own sites 3. The host's other largest moves are Zn by 0.58 Å, Zn by 0.58 Å, Zn by 0.54 Å and Zn by 0.54 Å.", "nearest_atoms_Å": ["N 0.00 0.00 0.50", "Zn 1.69 0.46 -0.19", "Zn -1.69 -0.46 -0.19", "Zn 0.00 0.00 2.34", "Se 3.95 1.28 0.63", "Se -3.95 -1.28 0.63", "Se 4.06 -1.33 -2.06", "Se -4.06 1.33 -2.06", "Se -1.41 -1.47 -2.37", "Se 1.41 1.47 -2.37", "Zn 0.24 3.12 -1.12", "Zn -0.24 -3.12 -1.12", "Zn -3.14 3.19 2.44", "Zn 3.14 -3.19 2.44"]}, "Bader_charges_and_volumes_in_r²SCAN": "N -1.47 e and 21.9 Å³; Zn +0.94 e and 17.1 Å³; Zn +0.94 e and 17.1 Å³", "elastic_dipole_eV": {"r²SCAN": [-4.6, 4.1, 8.4, 0.0, 0.0, -3.8], "HSE06": [-4.1, 5.1, 8.8, 0.0, 0.0, -4.0], "PBEsol": [-4.9, 3.0, 7.4, 0.0, 0.0, -3.3]}, "relaxation_volume_Å3": {"r²SCAN": 6.4, "HSE06": 8.4, "PBEsol": 4.6}, "relaxation_volume_with_the_Fermi_level_at_the_conduction_band_Å3": {"r²SCAN": 17.0, "HSE06": 20.0, "PBEsol": 14.3}}, "hop": {"largest_moves_between_its_ends": "N by (-0.9, 1.9, 0.0) Å, Zn by (-0.7, 0.9, 0.0) Å and Zn by (-0.5, 0.8, 0.3) Å", "barrier_eV": {"r²SCAN": 2.67, "HSE06": 2.62, "PBEsol": 2.61}, "migration_dipole_eV": {"r²SCAN": [-1.0, 7.8, 12.1, 0.0, 0.0, -3.8], "HSE06": [-0.5, 8.7, 12.4, 0.0, 0.0, -4.0], "PBEsol": [-1.4, 6.5, 10.8, 0.0, 0.0, -3.3]}, "migration_volume_Å3": {"r²SCAN": 15.5, "HSE06": 17.7, "PBEsol": 13.0}, "slopes_of_the_barrier": {"meV_per_%_of_biaxial_strain": {"(0 0 1)": {"r²SCAN": 73, "HSE06": 61, "PBEsol": 79}, "(0 1 0)": {"r²SCAN": -19, "HSE06": -19, "PBEsol": -17}, "(1 0 0)": {"r²SCAN": -210, "HSE06": -216, "PBEsol": -190}}, "meV_per_%_of_strain_under_uniaxial_stress": {"[1 1 0]": {"r²SCAN": 74, "HSE06": 70, "PBEsol": 72}, "[1 -1 0]": {"r²SCAN": 0, "HSE06": -9, "PBEsol": 7}, "[1 0 -1], [1 0 1]": {"r²SCAN": -10, "HSE06": -10, "PBEsol": -8}, "[0 1 1], [0 1 -1]": {"r²SCAN": -106, "HSE06": -109, "PBEsol": -96}}}, "classical_rates_with_an_assumed_prefactor_of_1e13_per_s": {"at_400_°C": {"log10_of_hops_per_s": {"r²SCAN": -7.0, "HSE06": -6.6, "PBEsol": -6.6}, "factor_at_1_GPa_of_pressure": {"r²SCAN": 0.19, "HSE06": 0.15, "PBEsol": 0.25}, "range_of_the_methods_in_decades": 0.4}}}, "agreement_of_the_methods": "Each of the defect's volumes and slopes has 3 methods. Of the 12 that aren't close to zero, they differ on the sign of 1 (the uniaxial slope for the barrier on [1 -1 0]), and their range is a median 19% of the largest size. With r²SCAN in a supercell of 440 sites with its own shape and k-point, the migration volume is 15.9 Å³ against 15.5, which differs by 2% of the host's volume per atom. Its dipole's components change by up to 0.3 eV and its principal values by 0.2, of at most 12.1. The barrier there is 2.68 eV against 2.67, a change of 0.5%.", "series_in_r²SCAN": {"hydrostatic_pressure": {"volume_change_%": [-1.5, 0.0, 1.5], "pressure_GPa": [1.02, 0.0, -0.95], "lowest_form": {"mean_distance_from_N_to_its_4_nearest_Zn_Å": [1.948, 1.955, 1.962], "mean_distance_from_an_empty_site_of_Se_to_its_neighbours_Å": [3.052, 3.086, 3.116]}, "saddle": {"mean_distance_from_N_to_its_3_nearest_Zn_Å": [1.868, 1.867, 1.866], "mean_distance_from_an_empty_site_of_Se_to_its_neighbours_less_any_that_has_left_its_site_Å": [2.834, 2.876, 2.913]}, "barrier_eV": [2.755, 2.667, 2.566]}, "biaxial_strain_on_(0 0 1)_unless_another_is_named": {"strain_%": [-2.0, -1.0, 0.0, 1.0, 2.0], "stress_GPa": [-1.73, -0.84, 0.0, 0.78, 1.52], "volume_change_per_unit_strain": 0.83, "lowest_form": {"plane": ["(0 1 0)", "(0 1 0)", null, "(0 0 1)", "(0 0 1)"], "mean_distance_from_N_to_its_4_nearest_Zn_Å": [1.946, 1.95, 1.955, 1.958, 1.961], "mean_distance_from_an_empty_site_of_Se_to_its_neighbours_Å": [3.052, 3.069, 3.086, 3.104, 3.123]}, "saddle": {"plane": ["(0 0 1)", "(0 0 1)", null, "(1 0 0)", "(1 0 0)"], "mean_distance_from_N_to_its_3_nearest_Zn_Å": [1.868, 1.867, 1.867, 1.864, 1.861], "mean_distance_from_an_empty_site_of_Se_to_its_neighbours_less_any_that_has_left_its_site_Å": [2.821, 2.849, 2.876, 2.898, 2.918]}, "barrier_eV": [2.529, 2.602, 2.667, 2.478, 2.284]}, "uniaxial_stress_along_[1 1 0]_unless_another_is_named": {"strain_%": [-1.0, 0.0, 1.0], "stress_GPa": [-0.83, 0.0, 0.8], "volume_change_per_unit_strain": 0.42, "lowest_form": {"direction": ["[1 0 -1]", null, "[1 -1 0]"], "mean_distance_from_N_to_its_4_nearest_Zn_Å": [1.952, 1.955, 1.955], "mean_distance_from_an_empty_site_of_Se_to_its_neighbours_Å": [3.076, 3.086, 3.096]}, "saddle": {"direction": ["[1 1 0]", null, "[0 1 1]"], "mean_distance_from_N_to_its_3_nearest_Zn_Å": [1.866, 1.867, 1.865], "mean_distance_from_an_empty_site_of_Se_to_its_neighbours_less_any_that_has_left_its_site_Å": [2.864, 2.876, 2.892]}, "barrier_eV": [2.599, 2.667, 2.586]}}, "run_times": ["r²SCAN relaxation and search for lower states of the perfect supercell, in the DFT code, 2 runs (256 to 440 atoms): 510 to 1,016 s each on 32 vCPUs (AMD EPYC, Intel Xeon).", "r²SCAN relaxation and search for lower states, in the DFT code, 2 runs (255 to 439 atoms): 795 to 1,108 s each on 32 vCPUs (AMD EPYC, AMD EPYC 9755).", "r²SCAN relaxations and searches for lower states under strain of the perfect supercell, in the DFT code, 8 runs (256 atoms): 1,043 to 2,419 s each on 32 vCPUs (AMD EPYC, AMD EPYC 9755, Intel Xeon).", "r²SCAN relaxations and searches for lower states under strain, in the DFT code (255 atoms): 5,137 s on 32 vCPUs (Intel Xeon 6975P-C).", "r²SCAN saddle search and search for lower states, in the DFT code, 2 runs (255 to 439 atoms): 1,165 to 3,572 s each on 32 vCPUs (AMD EPYC, Intel Xeon 6975P-C).", "r²SCAN saddle searches and searches for lower states under strain, in the DFT code (255 atoms): 7,323 s on 32 vCPUs (AMD EPYC 9755).", "HSE06 relaxation and search for lower states of the perfect supercell, in the DFT code (256 atoms): 128 s on one H200.", "HSE06 relaxation and search for lower states, in the DFT code (255 atoms): 138 s on one H100.", "HSE06 saddle search and search for lower states, in the DFT code (255 atoms): 140 s on one H100.", "PBEsol relaxation and search for lower states of the perfect supercell, in the DFT code (256 atoms): 386 s on 32 vCPUs (Intel Xeon).", "PBEsol relaxation and search for lower states, in the DFT code (255 atoms): 589 s on 32 vCPUs (AMD EPYC 9755).", "PBEsol saddle search and search for lower states, in the DFT code (255 atoms): 613 s on 32 vCPUs (Intel Xeon 6975P-C).", "r²SCAN relaxation and search for lower states of the perfect supercell, in the DFT code, in which at least one calculation stopped for want of memory (440 atoms): 861 s on 32 vCPUs (AMD EPYC 9755).", "r²SCAN relaxation and search for lower states, in the DFT code, in which at least one calculation stopped for want of memory: 832 s on 32 vCPUs (AMD EPYC 9755).", "r²SCAN saddle search and search for lower states, in the DFT code, in which at least one calculation stopped for want of memory: 794 s on 32 vCPUs (AMD EPYC 9755)."]}